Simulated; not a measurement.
{"material": "ZrGa₂ on InAs(110)", "family": "metallic compounds on III–V and II–VI semiconductors", "design": {"semiconductor": "InAs", "face": "(110)", "contact": "ZrGa2"}, "name": "ZrGa₂ on InAs(110)", "semiconductor": "InAs", "semiconductor_face": "(110)", "contact": "ZrGa2", "contact_structure": "relaxed from COD 1522709", "contact_space_group": "Cmmm", "spin": "none, so any magnetic order is left out", "terminating_element": null, "segregated_element": null, "method": "Periodic cells of alternating semiconductor and contact, each with two interfaces and its own orientation of the contact, which takes the strain. The learned potential PET-MAD chose each cell's endings and arrangement. Our DFT code then relaxed all but the semiconductor's middle in r²SCAN (PAW, 480 eV). A barrier joins r²SCAN's Fermi level to the bulk's HSE06 band edges through the electrostatic potential in that middle, with spin–orbit coupling in the valence edge. It and the interface energy are means of the cell's two interfaces. The interface energy is against the bulk semiconductor and the strained contact, whose strain energy is the learned potential's, at the chemical potentials given, which are in the middle of any range that is left free, and against the pure element for any added atoms. That with no reservoir has each cell at the potentials that favour it least, of those that the two crystals allow. A relaxation has settled once its forces are under 0.12 eV/Å and the next step promises under 0.03 eV, or once they are under 0.35 eV/Å and two steps have gained under 0.03 eV.", "check_against_measurements": {"summary": "This method failed its comparison with measurements on such contacts. Against 47 published barriers of cleanly laid contacts on III–V crystals, nearly all pure metals and two on an antimony-covered face, it was 0.30 eV off (root mean square), and 0.19 eV too low on average. The difference between two contacts on one crystal was 0.22 eV off, which is worse than the 0.17 eV of predicting none, though the difference between two semiconductors under one metal did beat that. These compounds, the ordered alloys and interface energies are unchecked. So these values are this method's, and aren't known to be a real contact's.", "properties": {}}, "notes": ["arsenic's chemical potential is against its layers as r²SCAN relaxed them, which lie much further apart than in grey arsenic", "every interface is clean and at 0 K; the search lets the outer 3 to 4 Å of each crystal mix, which for a reactive metal can take up most or all of the contact, as that may be only 11 Å thick", "the search is short and can miss the lowest arrangement, and the barriers have no image lowering or band bending", "the k-mesh is shifted to leave out the zone's centre, so states at a band's very edge aren't sampled; a negative barrier means that the Fermi level lies in the band, and its size is rough", "VASP supplied the band edges' small steps from the k-mesh to the true extrema, and the spin–orbit shift"], "caution": "Some of these results are doubtful; see the notes after them.", "electron_barrier_eV": -0.55, "hole_barrier_eV": 0.8, "hse06_band_gap_eV": 0.25, "interface_energy_J_per_m2": 0.76, "interface_energy_with_no_reservoir_J_per_m2": 1.33, "values_are": "means over the cells", "cells_without_a_result": 0, "barrier_standard_error_eV": 0.1, "barrier_standard_error_is": "from the 0.14 eV by which such a contact's cells usually scatter", "chemical_potentials_against_the_elements_eV": {"In": -0.39, "As": -0.39, "Zr": -0.93, "Ga": -0.46}, "cells": [{"contact_face": "(010)", "contact_strains_percent": [4.6, 2.2], "area_angstrom2": 105.5, "formula": "As50Ga60In48Zr38", "electron_barrier_eV": -0.64, "hole_barrier_eV": 0.89, "interface_energy_J_per_m2": 0.7, "k_mesh": [4, 2, 1], "largest_force_eV_per_angstrom": 0.064, "relaxation_settled": true, "thickest_mixed_layer_angstrom": 0.6, "contact_atoms": 98, "contact_atoms_over_3.6_angstrom_from_the_semiconductors": 72, "structure_from_the_learned_potential": {"lattice_angstrom": [[8.638, 0.0, 0.0], [0.0, 12.216, 0.0], [-2.57, -5.068, 43.752]], "species": ["Zr", "Zr", "Zr", "Zr", "Zr", "Zr", "Ga", "Ga", "Ga", "Ga", "Ga", "Ga", "Ga", "Ga", "Ga", "Ga", "Ga", "Ga", "Zr", "Zr", "Zr", "Zr", "Zr", "Zr", "As", "As", "As", "As", "In", "Zr", "As", "In", "In", "In", "In", "As", "As", "As", "In", "In", "In", "As", "In", "As", "As", "As", "In", "As", "In", "In", "In", "As", "In", "As", "In", "As", "In", "As", "In", "As", "In", "As", "In", "As", "In", "As", "In", "As", "In", "As", "In", "As", "In", "As", "In", "As", "In", "As", "In", "As", "In", "As", "In", "As", "In", "As", "In", "As", "In", "As", "In", "As", "In", "As", "In", "As", "In", "As", "In", "In", "As", "In", "As", "As", "As", "In", "As", "In", "In", "In", "As", "As", "As", "In", "In", "In", "In", "As", "Zr", "In", "As", "As", "As", "As", "Zr", "Zr", "Zr", "Zr", "Zr", "Zr", "Ga", "Ga", "Ga", "Ga", "Ga", "Ga", "Ga", "Ga", "Ga", "Ga", "Ga", "Ga", "Zr", "Zr", "Zr", "Zr", "Zr", "Zr", "Ga", "Ga", "Ga", "Ga", "Ga", "Ga", "Ga", "Ga", "Ga", "Ga", "Ga", "Ga", "Zr", "Zr", "Zr", "Zr", "Zr", "Zr", "Ga", "Ga", "Ga", "Ga", "Ga", "Ga", "Ga", "Ga", "Ga", "Ga", "Ga", "Ga", "Zr", "Zr", "Zr", "Zr", "Zr", "Zr", "Ga", "Ga", "Ga", "Ga", "Ga", "Ga", "Ga", "Ga", "Ga", "Ga", "Ga", "Ga"], "cartesian_positions_angstrom": [[2.353, 11.277, -16.831], [2.352, 3.149, -16.819], [6.695, 3.127, -16.816], [6.723, 11.28, -16.811], [6.695, 7.178, -16.81], [2.34, 7.17, -16.803], [4.525, 9.235, -16.534], [4.527, 1.081, -16.501], [4.52, 5.159, -16.484], [0.22, 9.242, -16.429], [0.198, 5.14, -16.376], [0.224, 1.101, -16.291], [4.528, 7.208, -14.835], [4.523, 3.154, -14.84], [4.554, 11.19, -14.781], [0.181, 7.2, -14.736], [0.195, 3.144, -14.651], [0.175, 11.242, -14.663], [6.621, 9.196, -14.289], [2.381, 9.223, -14.251], [2.488, 1.127, -14.232], [6.505, 1.122, -14.198], [6.596, 5.121, -14.128], [2.405, 5.169, -14.124], [1.846, 11.308, -12.634], [1.868, 3.013, -12.381], [7.133, 2.967, -12.316], [2.238, 7.594, -12.055], [4.588, 12.177, -12.055], [4.492, 3.183, -12.043], [6.716, 7.728, -12.009], [0.112, 5.835, -11.994], [4.514, 6.259, -12.007], [7.844, 11.844, -11.964], [2.095, 9.159, -9.859], [4.305, 10.651, -9.849], [4.417, 4.609, -9.724], [8.5, 10.621, -9.689], [6.399, 9.035, -9.665], [2.123, 3.145, -9.651], [6.698, 3.155, -9.604], [0.097, 4.781, -9.55], [4.321, 12.156, -7.617], [2.181, 7.72, -7.614], [2.168, 1.494, -7.608], [6.484, 1.499, -7.589], [8.633, 12.194, -7.55], [6.447, 7.589, -7.51], [4.274, 6.132, -7.491], [0.044, 6.225, -7.411], [2.16, 3.054, -5.399], [0.0, 10.689, -5.399], [2.16, 9.162, -5.399], [0.0, 4.581, -5.399], [6.478, 3.054, -5.399], [4.319, 10.689, -5.399], [6.478, 9.162, -5.399], [4.319, 4.581, -5.399], [4.319, 6.108, -3.239], [2.16, 1.527, -3.239], [4.319, 12.216, -3.239], [2.16, 7.635, -3.239], [0.0, 6.108, -3.239], [6.478, 1.527, -3.239], [0.0, 12.216, -3.239], [6.478, 7.635, -3.239], [6.478, 9.162, -1.08], [4.319, 4.581, -1.08], [6.478, 3.054, -1.08], [4.319, 10.689, -1.08], [2.16, 9.162, -1.08], [0.0, 4.581, -1.08], [2.16, 3.054, -1.08], [0.0, 10.689, -1.08], [0.0, 0.0, 1.08], [6.478, 7.635, 1.08], [0.0, 6.108, 1.08], [6.478, 1.527, 1.08], [4.319, 0.0, 1.08], [2.16, 7.635, 1.08], [4.319, 6.108, 1.08], [2.16, 1.527, 1.08], [2.16, 3.054, 3.239], [0.0, 10.689, 3.239], [2.16, 9.162, 3.239], [0.0, 4.581, 3.239], [6.478, 3.054, 3.239], [4.319, 10.689, 3.239], [6.478, 9.162, 3.239], [4.319, 4.581, 3.239], [4.319, 6.108, 5.399], [2.16, 1.527, 5.399], [4.319, 0.0, 5.399], [2.16, 7.635, 5.399], [0.0, 6.108, 5.399], [6.478, 1.527, 5.399], [0.0, 0.0, 5.399], [6.478, 7.635, 5.399], [2.113, 3.181, 7.404], [6.525, 3.084, 7.486], [4.352, 4.538, 7.514], [2.164, 9.141, 7.547], [4.312, 10.665, 7.593], [8.629, 10.655, 7.608], [8.615, 4.675, 7.619], [6.473, 9.101, 7.617], [2.063, 1.739, 9.544], [4.101, 0.119, 9.599], [0.048, 0.094, 9.648], [4.399, 5.978, 9.674], [2.304, 7.571, 9.687], [6.392, 1.554, 9.718], [6.49, 7.601, 9.854], [0.068, 6.119, 9.865], [2.947, 8.807, 11.959], [6.3, 3.205, 11.986], [2.052, 2.77, 11.994], [4.096, 4.666, 12.017], [6.334, 0.139, 12.044], [6.207, 9.14, 12.05], [8.571, 4.544, 12.056], [3.692, 12.154, 12.308], [0.317, 12.187, 12.376], [0.309, 8.268, 12.623], [8.394, 2.132, 14.118], [4.211, 2.09, 14.12], [4.294, 10.304, 14.191], [8.313, 10.307, 14.226], [8.424, 6.185, 14.244], [4.178, 6.156, 14.282], [1.988, 8.202, 14.656], [1.97, 0.106, 14.651], [1.986, 4.171, 14.73], [6.246, 8.154, 14.777], [6.285, 0.115, 14.836], [6.278, 4.174, 14.826], [1.941, 10.279, 16.292], [1.966, 2.108, 16.369], [1.945, 6.208, 16.43], [6.285, 2.123, 16.48], [6.278, 10.259, 16.497], [6.278, 6.199, 16.529], [4.108, 4.141, 16.805], [8.461, 4.137, 16.799], [4.08, 8.246, 16.805], [4.107, 0.093, 16.809], [8.452, 0.114, 16.815], [8.448, 8.24, 16.827], [4.139, 2.125, 18.709], [8.44, 2.131, 18.716], [4.132, 6.197, 18.702], [8.445, 6.187, 18.701], [4.133, 10.27, 18.707], [8.444, 10.278, 18.707], [1.959, 0.096, 18.7], [6.278, 0.092, 18.722], [1.959, 4.161, 18.722], [6.281, 4.168, 18.726], [1.957, 8.234, 18.716], [6.27, 8.233, 18.708], [4.109, 0.088, 20.602], [8.446, 0.092, 20.604], [4.119, 4.164, 20.604], [8.438, 4.164, 20.608], [4.117, 8.234, 20.601], [8.435, 8.232, 20.597], [1.96, 2.128, 20.962], [6.277, 2.124, 20.953], [1.959, 6.204, 20.961], [6.279, 6.2, 20.957], [1.957, 10.268, 20.967], [6.278, 10.274, 20.946], [1.958, 0.086, 22.797], [6.275, 0.09, 22.783], [1.96, 4.165, 22.794], [6.277, 4.167, 22.791], [1.957, 8.24, 22.798], [6.279, 8.235, 22.782], [4.117, 2.125, 23.14], [8.435, 2.126, 23.139], [4.117, 6.199, 23.144], [8.44, 6.198, 23.148], [4.126, 10.267, 23.142], [8.426, 10.27, 23.14], [4.122, 4.161, 25.039], [8.448, 4.152, 25.044], [4.12, 8.235, 25.037], [8.448, 8.243, 25.037], [4.112, 0.088, 25.034], [8.451, 0.094, 25.028], [1.952, 2.135, 25.019], [6.274, 2.127, 25.022], [1.964, 6.199, 25.039], [6.278, 6.198, 25.029], [1.956, 10.272, 25.022], [6.275, 10.278, 25.044]]}, "structure_relaxed_in_r2scan": {"lattice_angstrom": [[8.638, 0.0, 0.0], [0.0, 12.216, 0.0], [-2.578, -5.1, 43.842]], "species": ["Zr", "Zr", "Zr", "Zr", "Zr", "Zr", "Ga", "Ga", "Ga", "Ga", "Ga", "Ga", "Ga", "Ga", "Ga", "Ga", "Ga", "Ga", "Zr", "Zr", "Zr", "Zr", "Zr", "Zr", "As", "As", "As", "As", "In", "Zr", "As", "In", "In", "In", "In", "As", "As", "As", "In", "In", "In", "As", "In", "As", "As", "As", "In", "As", "In", "In", "In", "As", "In", "As", "In", "As", "In", "As", "In", "As", "In", "As", "In", "As", "In", "As", "In", "As", "In", "As", "In", "As", "In", "As", "In", "As", "In", "As", "In", "As", "In", "As", "In", "As", "In", "As", "In", "As", "In", "As", "In", "As", "In", "As", "In", "As", "In", "As", "In", "In", "As", "In", "As", "As", "As", "In", "As", "In", "In", "In", "As", "As", "As", "In", "In", "In", "In", "As", "Zr", "In", "As", "As", "As", "As", "Zr", "Zr", "Zr", "Zr", "Zr", "Zr", "Ga", "Ga", "Ga", "Ga", "Ga", "Ga", "Ga", "Ga", "Ga", "Ga", "Ga", "Ga", "Zr", "Zr", "Zr", "Zr", "Zr", "Zr", "Ga", "Ga", "Ga", "Ga", "Ga", "Ga", "Ga", "Ga", "Ga", "Ga", "Ga", "Ga", "Zr", "Zr", "Zr", "Zr", "Zr", "Zr", "Ga", "Ga", "Ga", "Ga", "Ga", "Ga", "Ga", "Ga", "Ga", "Ga", "Ga", "Ga", "Zr", "Zr", "Zr", "Zr", "Zr", "Zr", "Ga", "Ga", "Ga", "Ga", "Ga", "Ga", "Ga", "Ga", "Ga", "Ga", "Ga", "Ga"], "cartesian_positions_angstrom": [[2.374, 11.304, -16.898], [2.357, 3.184, -16.877], [6.707, 3.175, -16.874], [6.706, 11.313, -16.872], [6.702, 7.223, -16.88], [2.344, 7.22, -16.886], [4.522, 9.255, -16.535], [4.538, 1.12, -16.506], [4.522, 5.21, -16.477], [0.232, 9.275, -16.489], [0.202, 5.184, -16.421], [0.227, 1.11, -16.353], [4.525, 7.247, -14.842], [4.523, 3.199, -14.841], [4.57, 11.221, -14.794], [0.183, 7.259, -14.796], [0.2, 3.13, -14.726], [0.168, 11.268, -14.722], [6.666, 9.201, -14.346], [2.356, 9.247, -14.309], [2.48, 1.156, -14.283], [6.509, 1.147, -14.214], [6.57, 5.176, -14.131], [2.415, 5.252, -14.15], [1.778, 11.332, -12.668], [1.891, 3.048, -12.425], [7.141, 2.952, -12.315], [2.269, 7.588, -12.079], [4.548, 12.31, -12.052], [4.507, 3.188, -12.026], [6.783, 7.759, -12.016], [0.135, 5.845, -11.979], [4.567, 6.277, -12.002], [7.848, 11.941, -11.952], [2.071, 9.196, -9.917], [4.295, 10.674, -9.895], [4.433, 4.631, -9.69], [8.474, 10.654, -9.682], [6.389, 9.051, -9.683], [2.174, 3.121, -9.698], [6.696, 3.154, -9.615], [0.125, 4.744, -9.552], [4.311, 12.14, -7.655], [2.175, 7.749, -7.63], [2.17, 1.495, -7.602], [6.467, 1.496, -7.576], [8.628, 12.21, -7.555], [6.448, 7.596, -7.506], [4.265, 6.15, -7.504], [0.05, 6.229, -7.446], [2.16, 3.054, -5.399], [0.0, 10.689, -5.399], [2.16, 9.162, -5.399], [0.0, 4.581, -5.399], [6.478, 3.054, -5.399], [4.319, 10.689, -5.399], [6.478, 9.162, -5.399], [4.319, 4.581, -5.399], [4.319, 6.108, -3.239], [2.16, 1.527, -3.239], [4.319, 12.216, -3.239], [2.16, 7.635, -3.239], [0.0, 6.108, -3.239], [6.478, 1.527, -3.239], [0.0, 12.216, -3.239], [6.478, 7.635, -3.239], [6.478, 9.162, -1.08], [4.319, 4.581, -1.08], [6.478, 3.054, -1.08], [4.319, 10.689, -1.08], [2.16, 9.162, -1.08], [0.0, 4.581, -1.08], [2.16, 3.054, -1.08], [0.0, 10.689, -1.08], [0.0, 0.0, 1.08], [6.478, 7.635, 1.08], [0.0, 6.108, 1.08], [6.478, 1.527, 1.08], [4.319, 0.0, 1.08], [2.16, 7.635, 1.08], [4.319, 6.108, 1.08], [2.16, 1.527, 1.08], [2.16, 3.054, 3.239], [0.0, 10.689, 3.239], [2.16, 9.162, 3.239], [0.0, 4.581, 3.239], [6.478, 3.054, 3.239], [4.319, 10.689, 3.239], [6.478, 9.162, 3.239], [4.319, 4.581, 3.239], [4.319, 6.108, 5.399], [2.16, 1.527, 5.399], [4.319, 0.0, 5.399], [2.16, 7.635, 5.399], [0.0, 6.108, 5.399], [6.478, 1.527, 5.399], [0.0, 0.0, 5.399], [6.478, 7.635, 5.399], [2.111, 3.176, 7.443], [6.539, 3.096, 7.501], [4.354, 4.539, 7.502], [2.175, 9.151, 7.556], [4.334, 10.654, 7.575], [8.632, 10.651, 7.598], [8.627, 4.698, 7.631], [6.49, 9.081, 7.653], [2.039, 1.679, 9.538], [4.11, 0.094, 9.611], [-0.007, 0.054, 9.693], [4.414, 5.988, 9.68], [2.334, 7.595, 9.682], [6.374, 1.57, 9.677], [6.504, 7.615, 9.89], [0.095, 6.144, 9.917], [2.95, 8.9, 11.944], [6.259, 3.219, 11.979], [2.04, 2.771, 11.961], [4.035, 4.681, 12.01], [6.307, 0.134, 12.012], [6.258, 9.266, 12.028], [8.557, 4.525, 12.07], [3.673, 12.122, 12.308], [0.286, 12.204, 12.412], [0.374, 8.278, 12.646], [8.39, 2.202, 14.134], [4.24, 2.139, 14.111], [4.308, 10.309, 14.196], [8.328, 10.317, 14.263], [8.454, 6.192, 14.296], [4.145, 6.146, 14.328], [2.003, 8.21, 14.697], [1.976, 0.081, 14.708], [1.988, 4.205, 14.776], [6.239, 8.167, 14.768], [6.287, 0.142, 14.825], [6.288, 4.193, 14.824], [1.947, 10.269, 16.329], [1.975, 2.128, 16.401], [1.943, 6.221, 16.471], [6.286, 2.153, 16.46], [6.275, 10.275, 16.485], [6.29, 6.203, 16.516], [4.112, 4.167, 16.854], [8.469, 4.163, 16.861], [4.104, 8.254, 16.854], [4.104, 0.123, 16.852], [8.457, 0.13, 16.852], [8.441, 8.246, 16.877], [4.108, 2.146, 18.741], [8.449, 2.143, 18.749], [4.124, 6.215, 18.758], [8.467, 6.208, 18.764], [4.104, 10.284, 18.733], [8.454, 10.291, 18.74], [1.961, 0.113, 18.765], [6.274, 0.112, 18.749], [1.965, 4.173, 18.788], [6.283, 4.172, 18.763], [1.966, 8.254, 18.75], [6.277, 8.256, 18.764], [4.123, 0.098, 20.646], [8.434, 0.103, 20.646], [4.123, 4.175, 20.658], [8.432, 4.177, 20.658], [4.117, 8.255, 20.645], [8.442, 8.252, 20.643], [1.96, 2.141, 20.986], [6.278, 2.14, 20.986], [1.958, 6.206, 21.003], [6.28, 6.216, 20.997], [1.961, 10.289, 20.978], [6.278, 10.283, 20.98], [1.96, 0.096, 22.825], [6.276, 0.098, 22.828], [1.956, 4.178, 22.834], [6.273, 4.166, 22.83], [1.959, 8.251, 22.825], [6.276, 8.259, 22.823], [4.108, 2.137, 23.159], [8.442, 2.14, 23.16], [4.121, 6.219, 23.168], [8.426, 6.216, 23.174], [4.115, 10.275, 23.175], [8.441, 10.279, 23.169], [4.106, 4.178, 25.061], [8.412, 4.17, 25.054], [4.127, 8.242, 25.085], [8.4, 8.25, 25.075], [4.125, 0.101, 25.077], [8.42, 0.099, 25.07], [1.953, 2.133, 25.053], [6.272, 2.138, 25.026], [1.958, 6.208, 25.052], [6.269, 6.203, 25.071], [1.958, 10.285, 25.066], [6.275, 10.287, 25.053]]}}, {"contact_face": "(130)", "contact_strains_percent": [-1.3, -1.8], "area_angstrom2": 105.5, "formula": "As54Ga51In52Zr32", "electron_barrier_eV": -0.46, "hole_barrier_eV": 0.71, "interface_energy_J_per_m2": 0.82, "rough_electron_barriers_at_the_semiconductors_upper_and_lower_faces_from_the_field_in_its_middle_eV": [-0.53, -0.39], "k_mesh": [4, 2, 1], "largest_force_eV_per_angstrom": 0.11, "relaxation_settled": true, "thickest_mixed_layer_angstrom": 1.3, "contact_atoms": 83, "contact_atoms_over_3.6_angstrom_from_the_semiconductors": 52, "structure_from_the_learned_potential": {"lattice_angstrom": [[8.638, 0.0, 0.0], [0.0, 12.216, 0.0], [1.508, 5.224, 42.0]], "species": ["Zr", "Zr", "Zr", "Ga", "Ga", "Ga", "Zr", "Zr", "Zr", "Ga", "Ga", "Ga", "Ga", "Ga", "Ga", "Ga", "Ga", "Ga", "Zr", "Zr", "Zr", "Zr", "Zr", "Ga", "Zr", "Ga", "Ga", "As", "As", "As", "In", "In", "In", "As", "Zr", "As", "In", "In", "As", "In", "In", "As", "As", "As", "In", "As", "As", "As", "In", "In", "In", "In", "As", "As", "In", "In", "In", "As", "As", "As", "In", "In", "As", "In", "As", "In", "As", "In", "As", "In", "As", "In", "As", "In", "As", "In", "As", "In", "As", "In", "As", "In", "As", "In", "As", "In", "As", "In", "As", "In", "As", "In", "As", "In", "As", "In", "As", "In", "As", "In", "As", "In", "As", "In", "As", "In", "As", "In", "As", "As", "In", "In", "As", "In", "In", "As", "As", "In", "As", "As", "In", "In", "As", "As", "In", "In", "In", "As", "Zr", "In", "As", "In", "As", "As", "As", "Ga", "Zr", "Ga", "Ga", "Zr", "Zr", "Zr", "Zr", "Zr", "Ga", "Ga", "Ga", "Ga", "Ga", "Ga", "Ga", "Ga", "Ga", "Zr", "Zr", "Zr", "Ga", "Ga", "Ga", "Zr", "Zr", "Zr", "Ga", "Ga", "Ga", "Ga", "Ga", "Ga", "Ga", "Ga", "Ga", "Zr", "Zr", "Zr", "Ga", "Ga", "Ga", "Zr", "Zr", "Zr", "Ga", "Ga", "Ga", "Ga", "Ga", "Ga", "Ga", "Ga", "Ga"], "cartesian_positions_angstrom": [[0.773, 1.626, -19.247], [0.768, 9.701, -19.221], [0.778, 5.64, -19.184], [3.515, 1.586, -19.029], [3.52, 5.697, -19.018], [3.512, 9.725, -19.007], [6.234, 1.599, -18.831], [6.217, 5.68, -18.708], [6.215, 9.682, -18.718], [7.842, 11.78, -17.788], [1.89, 11.798, -17.686], [1.904, 7.688, -17.62], [7.82, 3.607, -17.638], [7.894, 7.666, -17.601], [4.861, 11.785, -17.48], [4.882, 3.618, -17.458], [1.789, 3.598, -17.427], [4.918, 7.694, -17.217], [3.376, 1.63, -16.277], [3.317, 5.581, -16.253], [3.348, 9.786, -16.229], [0.128, 1.486, -16.008], [0.204, 9.878, -15.945], [6.012, 1.311, -15.776], [0.148, 5.51, -15.758], [6.069, 5.788, -15.674], [6.07, 9.863, -15.623], [1.978, 11.89, -15.154], [1.91, 7.625, -15.085], [7.418, 11.79, -14.516], [7.405, 7.808, -14.31], [6.958, 3.348, -14.126], [1.709, 3.565, -14.019], [4.414, 4.565, -13.979], [4.339, 7.688, -13.779], [4.361, 10.262, -13.617], [1.532, 9.72, -13.069], [0.157, 5.822, -12.267], [2.079, 1.666, -12.067], [8.459, 0.167, -11.987], [4.344, 0.198, -11.976], [6.432, 1.848, -11.88], [6.483, 7.435, -11.802], [2.337, 7.442, -11.752], [4.443, 5.714, -11.52], [0.034, 10.709, -9.877], [8.662, 4.608, -9.825], [4.347, 10.796, -9.808], [6.482, 9.214, -9.788], [2.053, 2.94, -9.71], [2.247, 9.181, -9.699], [6.558, 3.057, -9.567], [4.281, 4.364, -9.396], [6.49, 7.678, -7.612], [8.63, 6.099, -7.597], [0.011, 12.137, -7.589], [4.324, 12.206, -7.554], [2.139, 7.662, -7.556], [2.14, 1.468, -7.544], [6.517, 1.46, -7.51], [4.316, 6.191, -7.476], [2.16, 3.054, -5.399], [0.0, 10.689, -5.399], [2.16, 9.162, -5.399], [0.0, 4.581, -5.399], [6.478, 3.054, -5.399], [4.319, 10.689, -5.399], [6.478, 9.162, -5.399], [4.319, 4.581, -5.399], [4.319, 6.108, -3.239], [2.16, 1.527, -3.239], [4.319, 12.216, -3.239], [2.16, 7.635, -3.239], [0.0, 6.108, -3.239], [6.478, 1.527, -3.239], [0.0, 12.216, -3.239], [6.478, 7.635, -3.239], [6.478, 9.162, -1.08], [4.319, 4.581, -1.08], [6.478, 3.054, -1.08], [4.319, 10.689, -1.08], [2.16, 9.162, -1.08], [0.0, 4.581, -1.08], [2.16, 3.054, -1.08], [0.0, 10.689, -1.08], [0.0, 0.0, 1.08], [6.478, 7.635, 1.08], [0.0, 6.108, 1.08], [6.478, 1.527, 1.08], [4.319, 0.0, 1.08], [2.16, 7.635, 1.08], [4.319, 6.108, 1.08], [2.16, 1.527, 1.08], [2.16, 3.054, 3.239], [0.0, 10.689, 3.239], [2.16, 9.162, 3.239], [0.0, 4.581, 3.239], [6.478, 3.054, 3.239], [4.319, 10.689, 3.239], [6.478, 9.162, 3.239], [4.319, 4.581, 3.239], [4.319, 6.108, 5.399], [2.16, 1.527, 5.399], [4.319, 0.0, 5.399], [2.16, 7.635, 5.399], [0.0, 6.108, 5.399], [6.478, 1.527, 5.399], [0.0, 0.0, 5.399], [6.478, 7.635, 5.399], [8.605, 10.498, 7.419], [2.224, 3.217, 7.406], [6.479, 3.159, 7.433], [0.008, 4.605, 7.535], [6.363, 9.105, 7.585], [2.159, 9.038, 7.639], [4.359, 4.707, 7.68], [4.274, 10.698, 7.69], [0.256, 12.184, 9.305], [2.315, 1.576, 9.437], [6.754, 1.628, 9.647], [4.506, 0.153, 9.781], [8.37, 5.91, 9.812], [1.91, 7.485, 9.82], [6.391, 7.702, 9.828], [4.216, 6.156, 9.976], [7.256, 3.924, 11.579], [1.423, 1.92, 11.868], [0.842, 11.368, 11.886], [7.15, 0.668, 12.088], [1.307, 8.604, 12.182], [4.564, 4.769, 12.306], [6.823, 8.658, 12.313], [4.446, 0.662, 12.573], [4.028, 8.864, 12.904], [1.226, 4.862, 13.107], [5.853, 6.415, 13.832], [2.892, 11.088, 13.884], [5.824, 2.713, 13.873], [5.693, 10.963, 13.867], [3.098, 6.56, 14.013], [3.128, 2.973, 14.026], [8.54, 2.758, 14.263], [8.388, 10.721, 14.273], [8.464, 6.875, 14.333], [7.016, 0.681, 15.343], [1.364, 8.848, 15.488], [1.296, 0.687, 15.482], [4.013, 8.859, 15.619], [7.059, 4.746, 15.582], [6.908, 8.834, 15.604], [1.29, 4.788, 15.703], [3.948, 0.745, 15.737], [3.977, 4.767, 15.887], [5.634, 2.687, 16.833], [5.589, 10.936, 16.819], [5.594, 6.79, 16.844], [8.342, 2.685, 17.056], [8.307, 10.923, 17.06], [8.318, 6.816, 17.089], [2.416, 10.842, 17.187], [2.419, 6.884, 17.233], [2.417, 2.712, 17.268], [4.031, 8.862, 18.459], [4.029, 0.684, 18.433], [4.022, 4.777, 18.471], [0.983, 8.868, 18.545], [1.027, 0.676, 18.535], [1.024, 4.78, 18.566], [6.684, 8.865, 18.598], [6.681, 0.688, 18.649], [6.696, 4.76, 18.612], [8.267, 10.892, 19.891], [8.268, 2.713, 19.873], [8.266, 6.82, 19.884], [2.356, 10.883, 20.003], [2.354, 2.744, 20.017], [2.364, 6.834, 19.998], [5.087, 10.88, 20.177], [5.085, 2.732, 20.186], [5.099, 6.814, 20.176], [6.655, 8.872, 21.452], [6.648, 0.69, 21.462], [6.656, 4.755, 21.453], [3.708, 8.863, 21.484], [3.678, 0.689, 21.449], [3.68, 4.777, 21.456], [0.654, 8.873, 21.636], [0.632, 0.68, 21.682], [0.661, 4.761, 21.594]]}, "structure_relaxed_in_r2scan": {"lattice_angstrom": [[8.638, 0.0, 0.0], [0.0, 12.216, 0.0], [1.497, 5.23, 42.005]], "species": ["Zr", "Zr", "Zr", "Ga", "Ga", "Ga", "Zr", "Zr", "Zr", "Ga", "Ga", "Ga", "Ga", "Ga", "Ga", "Ga", "Ga", "Ga", "Zr", "Zr", "Zr", "Zr", "Zr", "Ga", "Zr", "Ga", "Ga", "As", "As", "As", "In", "In", "In", "As", "Zr", "As", "In", "In", "As", "In", "In", "As", "As", "As", "In", "As", "As", "As", "In", "In", "In", "In", "As", "As", "In", "In", "In", "As", "As", "As", "In", "In", "As", "In", "As", "In", "As", "In", "As", "In", "As", "In", "As", "In", "As", "In", "As", "In", "As", "In", "As", "In", "As", "In", "As", "In", "As", "In", "As", "In", "As", "In", "As", "In", "As", "In", "As", "In", "As", "In", "As", "In", "As", "In", "As", "In", "As", "In", "As", "As", "In", "In", "As", "In", "In", "As", "As", "In", "As", "As", "In", "In", "As", "As", "In", "In", "In", "As", "Zr", "In", "As", "In", "As", "As", "As", "Ga", "Zr", "Ga", "Ga", "Zr", "Zr", "Zr", "Zr", "Zr", "Ga", "Ga", "Ga", "Ga", "Ga", "Ga", "Ga", "Ga", "Ga", "Zr", "Zr", "Zr", "Ga", "Ga", "Ga", "Zr", "Zr", "Zr", "Ga", "Ga", "Ga", "Ga", "Ga", "Ga", "Ga", "Ga", "Ga", "Zr", "Zr", "Zr", "Ga", "Ga", "Ga", "Zr", "Zr", "Zr", "Ga", "Ga", "Ga", "Ga", "Ga", "Ga", "Ga", "Ga", "Ga"], "cartesian_positions_angstrom": [[0.826, 1.595, -19.211], [0.795, 9.696, -19.216], [0.784, 5.642, -19.156], [3.542, 1.592, -19.048], [3.512, 5.661, -19.0], [3.531, 9.679, -19.028], [6.263, 1.599, -18.838], [6.223, 5.633, -18.714], [6.236, 9.699, -18.735], [7.851, 11.775, -17.78], [1.878, 11.747, -17.648], [1.915, 7.689, -17.627], [7.863, 3.582, -17.631], [7.902, 7.651, -17.622], [4.891, 11.762, -17.48], [4.852, 3.595, -17.434], [1.847, 3.603, -17.413], [4.938, 7.696, -17.262], [3.377, 1.555, -16.266], [3.317, 5.611, -16.211], [3.343, 9.761, -16.215], [0.164, 1.487, -16.001], [0.172, 9.851, -15.938], [6.074, 1.38, -15.884], [0.135, 5.502, -15.705], [6.07, 5.823, -15.667], [6.057, 9.837, -15.69], [1.957, 11.83, -15.128], [1.87, 7.656, -15.11], [7.368, 11.796, -14.529], [7.394, 7.856, -14.239], [6.935, 3.362, -14.128], [1.742, 3.547, -14.063], [4.416, 4.569, -13.942], [4.339, 7.716, -13.805], [4.405, 10.276, -13.618], [1.411, 9.791, -13.027], [0.165, 5.785, -12.349], [2.062, 1.681, -12.066], [8.45, 0.17, -12.014], [4.316, 0.213, -11.996], [6.418, 1.837, -11.884], [6.51, 7.408, -11.752], [2.307, 7.475, -11.791], [4.443, 5.756, -11.52], [0.019, 10.719, -9.857], [8.664, 4.633, -9.834], [4.329, 10.81, -9.812], [6.463, 9.222, -9.806], [2.042, 2.945, -9.725], [2.235, 9.182, -9.718], [6.556, 3.072, -9.598], [4.266, 4.379, -9.4], [6.487, 7.687, -7.603], [8.624, 6.099, -7.616], [0.006, 12.145, -7.597], [4.325, 12.211, -7.571], [2.131, 7.666, -7.554], [2.138, 1.48, -7.534], [6.512, 1.48, -7.512], [4.314, 6.194, -7.493], [2.16, 3.054, -5.399], [0.0, 10.689, -5.399], [2.16, 9.162, -5.399], [0.0, 4.581, -5.399], [6.478, 3.054, -5.399], [4.319, 10.689, -5.399], [6.478, 9.162, -5.399], [4.319, 4.581, -5.399], [4.319, 6.108, -3.239], [2.16, 1.527, -3.239], [4.319, 12.216, -3.239], [2.16, 7.635, -3.239], [0.0, 6.108, -3.239], [6.478, 1.527, -3.239], [0.0, 12.216, -3.239], [6.478, 7.635, -3.239], [6.478, 9.162, -1.08], [4.319, 4.581, -1.08], [6.478, 3.054, -1.08], [4.319, 10.689, -1.08], [2.16, 9.162, -1.08], [0.0, 4.581, -1.08], [2.16, 3.054, -1.08], [0.0, 10.689, -1.08], [0.0, 0.0, 1.08], [6.478, 7.635, 1.08], [0.0, 6.108, 1.08], [6.478, 1.527, 1.08], [4.319, 0.0, 1.08], [2.16, 7.635, 1.08], [4.319, 6.108, 1.08], [2.16, 1.527, 1.08], [2.16, 3.054, 3.239], [0.0, 10.689, 3.239], [2.16, 9.162, 3.239], [0.0, 4.581, 3.239], [6.478, 3.054, 3.239], [4.319, 10.689, 3.239], [6.478, 9.162, 3.239], [4.319, 4.581, 3.239], [4.319, 6.108, 5.399], [2.16, 1.527, 5.399], [4.319, 0.0, 5.399], [2.16, 7.635, 5.399], [0.0, 6.108, 5.399], [6.478, 1.527, 5.399], [0.0, 0.0, 5.399], [6.478, 7.635, 5.399], [8.606, 10.495, 7.401], [2.23, 3.223, 7.426], [6.485, 3.158, 7.448], [0.01, 4.617, 7.518], [6.358, 9.114, 7.596], [2.167, 9.042, 7.66], [4.366, 4.728, 7.683], [4.275, 10.717, 7.675], [0.252, 12.176, 9.31], [2.308, 1.575, 9.44], [6.79, 1.646, 9.632], [4.524, 0.182, 9.787], [8.352, 5.898, 9.821], [1.893, 7.496, 9.821], [6.397, 7.726, 9.83], [4.218, 6.191, 10.021], [7.23, 3.999, 11.659], [1.418, 1.873, 11.875], [0.836, 11.339, 11.869], [7.115, 0.655, 12.106], [1.285, 8.584, 12.216], [4.58, 4.749, 12.298], [6.842, 8.651, 12.329], [4.445, 0.678, 12.568], [4.018, 8.892, 12.86], [1.249, 4.84, 13.065], [5.828, 6.483, 13.874], [2.89, 11.092, 13.871], [5.836, 2.681, 13.96], [5.691, 10.958, 13.913], [3.104, 6.583, 13.974], [3.133, 2.937, 13.99], [8.543, 2.744, 14.247], [8.399, 10.727, 14.281], [8.472, 6.857, 14.323], [7.02, 0.683, 15.392], [1.352, 8.85, 15.514], [1.32, 0.692, 15.454], [3.972, 8.864, 15.632], [7.044, 4.739, 15.594], [6.919, 8.81, 15.586], [1.312, 4.763, 15.645], [3.961, 0.741, 15.747], [4.016, 4.763, 15.841], [5.642, 2.709, 16.876], [5.598, 10.903, 16.848], [5.589, 6.808, 16.856], [8.349, 2.656, 17.075], [8.327, 10.883, 17.078], [8.32, 6.838, 17.103], [2.42, 10.877, 17.196], [2.405, 6.829, 17.225], [2.425, 2.718, 17.26], [4.009, 8.858, 18.463], [4.04, 0.68, 18.43], [4.032, 4.779, 18.458], [1.005, 8.863, 18.557], [1.027, 0.679, 18.565], [1.02, 4.771, 18.59], [6.656, 8.856, 18.634], [6.685, 0.686, 18.661], [6.693, 4.764, 18.641], [8.251, 10.879, 19.897], [8.264, 2.713, 19.892], [8.254, 6.826, 19.889], [2.348, 10.849, 20.022], [2.352, 2.741, 20.024], [2.356, 6.832, 20.021], [5.095, 10.881, 20.19], [5.088, 2.725, 20.181], [5.099, 6.805, 20.171], [6.652, 8.861, 21.447], [6.658, 0.685, 21.472], [6.675, 4.755, 21.439], [3.697, 8.857, 21.483], [3.671, 0.684, 21.449], [3.689, 4.768, 21.456], [0.676, 8.857, 21.64], [0.624, 0.674, 21.686], [0.684, 4.768, 21.595]]}}], "notes_on_the_results": {"notes": ["at electron barriers under 0.11 eV the Fermi level is inside r²SCAN's own conduction band, whose electrons may hold the barrier up", "the search could add or remove atoms at the chemical potentials given, as if from a reservoir, and the interface energy includes what that gained; had the two crystals been their only source, with pure elements left over, the same cells would give 1.33 J/m², or less if those elements reacted in turn"]}, "run_times": ["structure search with the learned potential PET-MAD, 2 runs (189 to 196 atoms): 688 to 767 s each on 16 vCPUs (Intel Xeon).", "r²SCAN relaxation in our DFT code, 2 runs (189 to 196 atoms): 291 to 360 s each on 60 vCPUs (AMD EPYC).", "r²SCAN single point in our DFT code (196 atoms): 553 s on 60 vCPUs (Intel Xeon).", "r²SCAN single point in our DFT code (189 atoms): 127 s on 60 vCPUs (AMD EPYC)."]}